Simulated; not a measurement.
{"formula": "FeRhMnAl", "space_group": "I4mm", "property": "random alloy", "of": {"alloy": "(Fe1-xRhx)2MnAl", "x": 0.5}, "method": {"name": "r²SCAN on a special quasirandom cell of 64 atoms, at 0 K and without the entropy of mixing", "program": "The DFT code, and icet 4.0 for the arrangement", "known_error": "We have no test on such alloys, and in our tests on eight alloys of two metals, the mixing energy missed the measured or fitted one by 17 meV per atom on average, and by 48 in Cu–Au."}, "notes": ["In our tests on small cells of metals, the k-points left errors of up to 4 meV per atom in the mixing energy. That couldn't be checked here, and the error may be larger.", "In our tests on metals, r²SCAN made strong magnets' moments 14% too large on average, and gave moments to many that have no magnetic order, which can also shift a mixing energy.", "r²SCAN puts the magnetic metals Cr, Fe and Co too low in energy beside many of their compounds, so one that has been made can seem unstable, most of all where that element is among its competing phases. In our tests, the formation energies of CoSb, Co₂P, Zr₂Co, HfCo₂, FeGe, FeSi and Cr₃Si lay about 0.1 to 0.2 eV per atom above measured ones, but those of Pt's alloys with Cr or Fe (CrPt₃, FePt, FePt₃ and Fe₃Pt) lay about as far below."], "values": {"mixing_energy_meV_per_atom": 45.0, "interaction_parameter_eV_per_shared_site": 0.36, "formation_energy_eV_per_atom": -0.429, "net_spin_moment_μB_per_atom": 0.0, "mean_sizes_of_spin_moments_in_atomic_spheres_μB": {"Fe": 2.55, "Rh": 0.06, "Mn": 3.57}, "density_g_per_cm3": 7.56, "volume_Å3_per_atom": 13.22, "volume_above_vegards_law_percent": -0.6}, "structure": {"cell": {"a": 4.135, "c": 6.186}, "sites": [[{"Fe": 0.5, "Rh": 0.5}, "4b", 0, 0.5, 0], ["Mn", "2a", 0, 0, 0.2505], ["Al", "2a", 0, 0, 0.7466]], "relaxed_in": "r²SCAN", "starting_structure": "one between the relaxed Fe2MnAl and Rh2MnAl, both begun in the structure of Fe2MnAl, which is a calculated one from the Materials Project"}, "ground_state": {"method": "r²SCAN", "program": "dft", "energy_above_hull_meV_per_atom": 155}, "notes_on_the_results": {"notes": ["Rh2MnAl relaxes far from this structure, into space group Fm-3m, and the mixing energy and Vegard's law are taken from that form.", "Among measured and predicted phases the hull is of RhAl (Pm-3m), Fe and Mn, and lies 110 meV per atom below those end members.", "The cell's spins were started in the antiferromagnetic order that was found for Fe2MnAl. No other start was tried, so a lower state may exist, and a real alloy's spins may be disordered. The mixing energy is taken from each end member's own lowest state, which for Rh2MnAl is antiferromagnetic.", "The structure is the supercell's average, in Fe2MnAl's symmetry, and the atoms lie up to 0.18 Å from its sites. A learned potential took the relaxation's first steps, and DFT finished it.", "The formation energy is relative to ferromagnetic bcc Fe, fcc Rh, antiferromagnetic δ-Mn (lower in r²SCAN than its usual form) and fcc Al."]}, "run_times": {"this_property": ["r²SCAN single point, 24 runs: from 4 s (4 atoms, 1,024 k-points, light settings) to 20 s (8 atoms, 512 k-points, spin-polarised, light settings) on 4 vCPUs, summing to 3.2 min.", "r²SCAN relaxation, 8 runs (spin-polarised): from 9 s (4 atoms, 9×9×9 k-mesh, 6 steps) to 51 s (4 atoms, 16×16×16 k-mesh, 5 steps) on 4 vCPUs, summing to 3.7 min.", "r²SCAN single point, 3 runs (8 atoms, 512 k-points, spin-polarised, light settings): 19 to 65 s each on 4 vCPUs, summing to 1.8 min.", "r²SCAN single point with band energies (8 atoms, 968 k-points, bands at 205 k-points, spin-polarised): 50 s on 4 vCPUs (AMD EPYC).", "The learned potential PET-OMat, first guess at the structure, which DFT may not use (8 atoms): 7 s on 4 vCPUs (Intel Xeon).", "r²SCAN single point, 15 runs (spin-polarised): from 12 s (8 atoms, 392 k-points, light settings) to 26 s (16 atoms, 200 k-points, light settings) on 4 vCPUs (AMD EPYC), summing to 4.2 min.", "r²SCAN single point, 10 runs (spin-polarised): from 12 s (16 atoms, 256 k-points, light settings) to 9.0 min (64 atoms, 5×5×5 k-mesh) on 16 vCPUs (AMD EPYC), summing to 11 min.", "r²SCAN relaxation, 3 runs (spin-polarised): from 17 s (8 atoms, 392 k-points, 6 steps) to 6.7 min (64 atoms, 4×4×4 k-mesh, 7 steps) on 16 vCPUs (AMD EPYC), summing to 7.5 min.", "r²SCAN relaxation, 2 runs (8 atoms, spin-polarised): 13 s (150 k-points, 2 steps) and 27 s (128 k-points, 9 steps) on 4 vCPUs (AMD EPYC).", "r²SCAN single point with band energies (8 atoms, 768 k-points, bands at 554 k-points, spin-polarised): 35 s on 16 vCPUs (AMD EPYC).", "The learned potential PET-OMat, relaxations of the shaken end members, with the choice of their supercell (64 atoms): 16 s on 4 vCPUs (Intel Xeon).", "icet and the learned potential PET-OMat, search for a special quasirandom structure, and its relaxation to start DFT from (64 atoms): 26 s on 4 vCPUs (Intel Xeon).", "Together these used 6.1 vCPU-hours.", "Its runs, timed or not, include those on its pure end members."]}}